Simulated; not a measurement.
{"formula": "CsKNaH3", "space_group": "P2_1/m", "property": "Bader charges", "method": {"name": "r²SCAN, with Bader's analysis of the density", "program": "our DFT code", "known_error": "In our tests on over 100 crystals, our DFT code's and VASP's mean charges of an element differed by 0.01 e in the median, and by about 0.3 e at most, in perchlorates, where our DFT code's match a calculation with all the electrons."}, "notes": ["A Bader charge is not an oxidation state: in a salt it's usually smaller, and in an alloy it also counts how the atoms share the space.", "Our own script averages the atoms' charges, and gives any maximum of the density on a bond between two like atoms of a non-metal or metalloid to those atoms.", "The remaining notes are on the crystal's structure and ground state.", "The gap in r²SCAN is typically 20 to 30% too narrow, by our tests."], "structure": {"cell": {"a": 6.867, "b": 4.118, "c": 9.638, "beta": 101.63}, "sites": [["Cs", "2e", 0.1569, 0.25, 0.1811], ["K", "2e", 0.7372, 0.25, 0.4431], ["Na", "2e", 0.3773, 0.25, 0.8573], ["H", "2e", 0.0691, 0.25, 0.6725], ["H", "2e", 0.5373, 0.25, 0.6694], ["H", "2e", 0.6885, 0.25, 0.0464]], "relaxed_in": "r²SCAN", "starting_structure": "a calculated one from the Alexandria database"}, "values": {"mean_charges_e": {"Cs": 0.74, "K": 0.79, "Na": 0.83, "H": -0.78}, "mean_basin_volumes_Å3": {"Cs": 40.0, "K": 23.9, "Na": 10.8, "H": 19.6}}, "ground_state": {"method": "r²SCAN", "program": "our DFT code", "energy_above_hull_meV_per_atom": 21, "magnetic_order": "none"}, "run_times": {"this_property": ["Our DFT code, r²SCAN single point with Bader charges (12 atoms, 144 k-points): 16 s on 4 vCPUs (Intel Xeon)."]}}